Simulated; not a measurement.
{"formula": "SrZrSb", "space_group": "P4/nmm", "property": "orbital make-up of the electronic states", "method": {"name": "r²SCAN+rVV10, with Löwdin's projections of the states", "program": "our DFT code", "known_error": "In our tests on 61 crystals, our DFT code and VASP agreed within 0.05 eV on a centre and 1 point on a share nine times in ten, but another choice of orbitals often changes a share by 10 to 60% of itself, and typically moves a centre by 0.1 eV, or by 0.3 for an early metal's d and 0.7 for a metal's p."}, "notes": ["Our DFT code projects the states on free atoms' orbitals, made orthogonal by Löwdin's method, and our own script averages over energy, so counts and shares are approximate.", "A shell's centre is the mean energy of the middle 80% of its filled states, over all its element's atoms, and its marks are the means around their 10% and 90% points. Its count includes its share of the bonds, so a formally empty shell has one too.", "Energies are from the Fermi level, and states are counted down to −17 eV. A shell may have gaps between its marks, so its centre is a mean and needn't be a level. Weight in a distant band can pull a mark far out, and the centre too.", "Densities of states are of both spins, and are converged to about 5%, except beside narrow peaks and in dips. Those at the Fermi level are averaged over about 0.1 eV, so beside a steep edge they take in its tail.", "The rest of the states lies in shells that aren't named, such as most elements' outer s, or in no orbital, as between the atoms. Most metals' empty p shells aren't projected on, so their neighbours' counts and shares take in part of that weight.", "The empty d shell of Sr is projected on for the shares, and not for the counts.", "The d shell of Sr is wide enough to take in part of the neighbours' states, so its weight at the Fermi level can be too high.", "These states are calculated without spin–orbit coupling, which would split Sb 5p."], "caution": "The crystal's structure or ground state is in some doubt; see the notes after the results.", "values": {"filled_shells": {"Zr 4d": {"electrons_per_atom": 3.3, "centre_eV": -1.28, "lower_mark_eV": -4.2, "upper_mark_eV": -0.3}, "Sb 5s": {"electrons_per_atom": 1.6, "centre_eV": -9.69, "lower_mark_eV": -10.0, "upper_mark_eV": -8.6}, "Sb 5p": {"electrons_per_atom": 4.3, "centre_eV": -2.95, "lower_mark_eV": -4.0, "upper_mark_eV": -1.7}}, "states_at_the_fermi_level_per_eV_per_atom": 0.33, "mean_states_per_eV_per_atom_in_ranges_from_the_fermi_level": {"−1.5 to 0 eV": 0.67, "−0.3 to 0 eV": 0.42, "0 to 0.3 eV": 0.34, "0 to 1.5 eV": 0.65}, "shares_at_the_fermi_level_percent": {"Zr 4d": 72, "Sr 4d": 17, "Sb 5p": 3, "the rest": 7}, "states_at_the_fermi_level_per_eV_per_atom_of_its_element": {"Sr 4d": 0.17, "Zr 4d": 0.71, "Sb 5s": 0.003, "Sb 5p": 0.034}}, "structure": {"origin_choice": 2, "cell": {"a": 4.474, "c": 8.722}, "sites": [["Sr", "2c", 0.25, 0.25, 0.3446], ["Zr", "2a", 0.75, 0.25, 0], ["Sb", "2c", 0.25, 0.25, 0.7599]], "relaxed_in": "r²SCAN+rVV10", "starting_structure": "a calculated one from the Alexandria database"}, "ground_state": {"method": "r²SCAN+rVV10", "program": "our DFT code", "energy_above_hull_meV_per_atom": 87, "magnetic_order": "antiferromagnetic", "kind_of_order_is_decided_in_this_method": false}, "notes_on_the_results": {"notes": ["Within 1.5 eV of the Fermi level the density of states, per eV and atom and averaged over about 0.1 eV, is highest (1.94) at −0.60 eV. It stays above half of that from −0.83 to −0.43 eV. Unaveraged, it is under 0.002, as in a gap or a very light band, from about −1.39 to −1.19 eV.", "The remaining notes are on the crystal's structure and ground state.", "The magnetic order is undecided, since the lowest states are too close to rank with confidence. Only some starts reach its moments, and DFT often gives such a metal moments that the real one lacks, so this one's may not be real."]}, "run_times": {"this_property": ["Our DFT code, r²SCAN+rVV10 single point with density of states, 2 runs (12 atoms, 128 k-points, 960-point k-mesh for the density of states, spin-polarised): 3.3 to 3.8 min each on 16 vCPUs (Intel Xeon).", "Of these, the runs added for the analysis of the shells (methods run: r²SCAN+rVV10) used 60 vCPU-minutes.", "Of these, the runs added for the analysis of the Fermi level (methods run: r²SCAN+rVV10) used 53 vCPU-minutes.", "A calculation may also rest on runs that weren't added for it."]}}